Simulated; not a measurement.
{"formula": "Cu3N", "space_group": "Pm-3m", "property": "the electronic and static permittivities, Born charges and optical vibrations at Γ", "method": {"name": "the dielectric response, starting from the crystal as relaxed in r²SCANh", "program": "our DFT code", "run_in": "r²SCANh", "by_quantity": ["birefringence: r²SCANh, of the electrons alone, at long wavelengths; in size", "refractive index: r²SCANh, of the electrons alone, at long wavelengths"], "in_general": "Perturbation theory gives the electronic permittivity and, except in most magnets, the Born charges. Where it can't take the ground state's functional, another stands in. Harmonic vibrations give the ions' part. Against measurements, r²SCAN's electronic permittivity was typically 5% off (HSE06's 2%), at worst 31% high or 66% low, and the top frequency 3%. Across 120 crystals, r²SCAN's static permittivity was typically 4% off below 20, and 21% above. Our DFT code gives the electrons' response and force constants. A repeat uses VASP. Our own scripts take slopes where runs give only forces or Berry phases, impose symmetry and sum rules, find the modes, and apply Gonze and Lee's formulas.", "caveats": ["Our DFT code calculated the response to a field and the vibrations at Γ by perturbation theory in r²SCANh, for the relaxed crystal. The field's k-mesh was a little too coarse. So the response is corrected by two thirds of the change that r²SCAN shows from that mesh to a converged one, since HSE06's electronic permittivity changed by about that share in our tests.", "Those differ slightly, which adds to the error of any difference between the runs, and can by itself fail a check."]}, "structure": {"cell": {"a": 3.792}, "sites": [["Cu", "3c", 0, 0.5, 0.5], ["N", "1b", 0.5, 0.5, 0.5]], "relaxed_in": "r²SCANh", "starting_structure": "a measured one from the Crystallography Open Database"}, "values": {"electronic_permittivity": 9.84, "static_permittivity": 10.2, "refractive_index": 3.137, "birefringence": 0, "lowest_optical_vibration_at_Γ_in_cm⁻¹": 100, "highest_vibration_at_Γ_without_the_longitudinal_shift_in_cm⁻¹": 675, "highest_vibration_at_Γ_with_the_longitudinal_shift_in_cm⁻¹": 687}, "notes_on_the_results": {"notes": ["Our DFT code calculated the response to a field and the vibrations at Γ by perturbation theory in r²SCANh, for the relaxed crystal. The field's k-mesh was a little too coarse. So the response is corrected by two thirds of the change that r²SCAN shows from that mesh to a converged one, since HSE06's electronic permittivity changed by about that share in our tests. Uncorrected, its mean is 9.70.", "Electronic permittivity ε∞, with the ions held: 9.84. Well below the gap and above the vibrations, the mean gives a refractive index of 3.137.", "Born charges in e, as means over directions: Cu +0.47 (principal values −0.02, −0.02 and +1.45), N −1.42.", "Static permittivity, with the ions free and the cell held: 10.2. Of the 0.36 that the ions add to the mean, 0.35 comes from the vibration at 675 cm⁻¹ (kinetic energy 83% N and 17% Cu). The polar vibrations' mean frequency, weighted by what each adds and taken over inverse squares, is 675 cm⁻¹. That leaves out those under 675 cm⁻¹, which together add only 0.01.", "Optical vibrations at Γ, without the longitudinal shift, in cm⁻¹: 100 (×3), 169* (×3), 675* (×3). Those marked * are infrared-active. The lowest one's kinetic energy is 100% Cu, and the highest one's 83% N and 17% Cu. With the field that a long polar wave brings, the highest frequency in any direction is 687 cm⁻¹."]}, "run_times": {"this_calculation": ["Our DFT code, r²SCANh DFPT Γ-point phonons with their ground state (4 atoms, 500 k-points): 2.0 min on 16 vCPUs (AMD EPYC).", "Our DFT code, r²SCANh single point (4 atoms, 128 k-points): 4 s on 16 vCPUs (AMD EPYC).", "Our DFT code, r²SCANh DFPT permittivity and Born charges with their ground state (4 atoms, 128 k-points): 14 s on 16 vCPUs (AMD EPYC).", "Our DFT code, r²SCANh DFPT permittivity and Born charges with their ground state (4 atoms, 9×9×9 k-mesh): 33 s on 32 vCPUs (AMD EPYC).", "Our DFT code, r²SCAN DFPT permittivity and Born charges with their ground state, 2 runs (4 atoms): 8 s (128 k-points) and 20 s (9×9×9 k-mesh) on 4 vCPUs (AMD EPYC).", "Our DFT code, r²SCAN DFPT permittivity and Born charges with their ground state (4 atoms, 500 k-points, 5,324-point k-mesh for the density and further k-points of its own for the field's response): 48 s on 4 vCPUs (AMD EPYC).", "Together these used 59 vCPU-minutes."]}}